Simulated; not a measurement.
{"material": "amorphous Co₆₅B₂₉Nb₆", "nominal_atomic_percent": {"B": 29.0, "Co": 65.0, "Nb": 6.0}, "how_its_cells_were_made": "The learned potential PET-OMat-S 1.0 cooled 4 melts of about 100 atoms (starting temperature 2600 to 2700 K) at 71 to 75 K/ps, with its pressure corrected to DFT's, to 45% of their starting temperature, and then to 300 K in a few ps. VASP, in r²SCAN at one k-point, with collinear spin from a ferromagnetic start, then relaxed each glass's atoms and volume at 0 K. So fast a quench leaves more disorder than a real glass has, and the composition may really crystallise or unmix.", "cell": "Number 1 of 4. One cell's values scatter about the glass's.", "atoms_in_the_cell": {"B": 29, "Co": 65, "Nb": 6}, "structure": {"method": "A learned potential's quench, relaxed in r²SCAN by VASP.", "cubic_cell_side_angstrom": 9.851, "positions_angstrom": {"B": [[9.27, 7.73, 2.7], [9.26, 7.62, 0.88], [3.75, 2.73, 0.65], [4.41, 5.46, 9.36], [8.46, 2.63, 2.38], [3.01, 7.66, 8.45], [2.29, 9.07, 0.97], [6.45, 4.06, 6.72], [6.81, 2.39, 1.46], [8.07, 5.76, 8.27], [7.33, 5.39, 3.94], [7.41, 5.04, 0.11], [0.38, 2.63, 3.54], [0.38, 8.87, 7.93], [0.85, 8.21, 3.68], [8.39, 1.9, 6.91], [8.51, 7.79, 5.62], [7.81, 3.16, 5.87], [9.25, 1.1, 3.04], [1.3, 0.71, 5.84], [3.04, 1.45, 3.57], [3.6, 6.66, 2.64], [6.4, 9.07, 3.6], [7.45, 8.86, 8.41], [4.15, 9.32, 1.38], [0.46, 5.69, 5.93], [4.17, 0.59, 6.86], [3.0, 5.09, 3.19], [2.19, 2.26, 9.84]], "Co": [[0.52, 2.86, 8.64], [7.46, 7.17, 9.58], [8.44, 3.32, 0.45], [6.11, 5.28, 8.21], [2.1, 4.41, 6.73], [3.59, 4.9, 1.25], [5.05, 7.43, 8.88], [0.15, 0.94, 7.44], [7.01, 7.28, 4.33], [4.01, 8.19, 6.73], [0.01, 3.48, 6.25], [3.57, 4.2, 4.87], [2.88, 1.08, 1.57], [8.93, 7.47, 7.58], [3.68, 9.56, 9.22], [7.54, 8.46, 1.93], [0.49, 1.95, 1.41], [2.58, 1.92, 7.25], [7.96, 5.44, 6.08], [1.2, 7.94, 9.55], [4.63, 7.86, 4.43], [4.66, 1.86, 8.53], [3.24, 3.78, 8.87], [1.29, 0.54, 9.46], [1.14, 4.6, 4.3], [1.2, 0.47, 3.73], [4.39, 1.95, 5.17], [7.0, 4.15, 2.38], [5.66, 3.64, 0.22], [8.1, 6.19, 2.03], [9.42, 6.51, 4.29], [5.3, 7.91, 2.27], [6.17, 3.8, 4.78], [5.18, 5.6, 3.32], [2.14, 5.82, 9.21], [1.9, 2.42, 4.99], [3.43, 7.39, 0.73], [3.78, 5.9, 7.41], [5.78, 5.99, 0.96], [0.14, 5.18, 7.84], [0.4, 9.24, 1.77], [6.35, 1.96, 6.61], [1.53, 7.04, 7.19], [9.31, 1.47, 5.1], [9.44, 5.74, 0.08], [0.5, 8.68, 5.7], [8.97, 9.24, 9.49], [5.66, 9.67, 5.44], [5.7, 9.68, 7.84], [2.17, 9.41, 7.4], [2.18, 3.27, 2.65], [9.68, 4.36, 2.27], [3.09, 9.8, 5.15], [2.78, 8.59, 2.89], [7.98, 9.67, 6.51], [8.05, 0.83, 1.46], [8.02, 3.7, 7.94], [8.61, 3.8, 4.19], [5.26, 5.8, 5.64], [6.09, 9.08, 0.28], [5.28, 1.23, 0.93], [1.28, 4.09, 0.55], [4.69, 0.31, 3.2], [8.59, 9.2, 3.99], [4.54, 3.61, 6.93]], "Nb": [[2.44, 6.75, 4.9], [7.34, 1.4, 8.97], [4.71, 3.03, 2.73], [6.95, 1.53, 3.89], [1.29, 6.48, 2.04], [6.48, 7.48, 6.87]]}}, "density": {"method": "The volume that VASP's r²SCAN gave after the learned potential's quench.", "known_error": "Against 31 measured amorphous metals it was 3% high on average, and its root-mean-square error in a change was 9%.", "g_per_cm3": 8.17}}